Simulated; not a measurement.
{"formula": "Cs3Rb3Zn2O5", "space_group": "Cm", "property": "spin–orbit splittings at the band edges", "method": {"name": "r²SCAN with spin–orbit coupling", "program": "dft", "known_error": "In our tests on 11 semiconductors with no atom heavier than tellurium, r²SCAN's split-off energies were typically 5% under the measured ones (in Carrier and Wei, arXiv:cond-mat/0403409), while its gaps are usually too narrow, and its spin splittings have had only one test against measurement (Sakano et al., arXiv:1205.3005)."}, "notes": ["The bands, and so the gap, were made self-consistent with spin–orbit coupling, with no atom moved.", "Coordinates of k are in the reciprocal axes of the conventional cell.", "The remaining notes are on the crystal's structure and ground state.", "The gap of an oxide of Zn, Cd, In or tetravalent Sn in r²SCAN is often half the real one."], "values": {"r²SCAN_gap_without_the_coupling_eV": 2.15, "r²SCAN_gap_with_the_coupling_eV": 2.14, "valence_top_at": "zone-boundary point k = (0, 1, 0.5)", "conduction_bottom_at": "Γ", "valence_spin_splitting_meV": 0, "valence_spin_splitting_coefficient_α_eV_Å": "under 0.05", "conduction_spin_splitting_meV": 0, "conduction_spin_splitting_coefficient_α_eV_Å": "under 0.05"}, "structure": {"cell": {"a": 7.328, "b": 12.079, "c": 7.036, "beta": 95.5}, "sites": [["Cs", "2a", 0, 0, 0], ["Cs", "4b", 0.1271, 0.2932, 0.7899], ["Rb", "2a", 0.27, 0, 0.6112], ["Rb", "4b", 0.1372, 0.2673, 0.2987], ["Zn", "2a", 0.4275, 0, 0.144], ["Zn", "2a", 0.8294, 0, 0.4883], ["O", "2a", 0.5769, 0, 0.3835], ["O", "4b", 0.3342, 0.1337, 0.0355], ["O", "4b", 0.4459, 0.3647, 0.5489]], "relaxed_in": "r²SCAN", "starting_structure": "a calculated one from the Open Quantum Materials Database"}, "ground_state": {"method": "r²SCAN", "program": "dft", "energy_above_hull_meV_per_atom": 14, "magnetic_order": "none"}, "notes_on_the_results": {"notes": ["Without the coupling, neither edge is a threefold level that lies clear of the other bands, so no split-off energy is given.", "Spins at the valence edge: the band's two branches lie within 1 meV of each other. Near the zone-boundary point k = (0, 1, 0.5) they have no splitting that is linear in k, or one with a coefficient under 0.05 eV Å. The fit gives about 0.034, which is too small to be resolved here.", "Spins at the conduction edge: the band's two branches lie within 1 meV of each other. Near Γ they have no splitting that is linear in k, or one with a coefficient under 0.05 eV Å. The fit gives about 0.033, which is too small to be resolved here."]}, "run_times": {"this_property": ["r²SCAN+SOC single point with band energies (13 atoms, 32 k-points, with a search for the band edges over many further k-points): 67 s on 16 vCPUs (Intel Xeon)."]}}